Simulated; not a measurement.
{"material": "amorphous SiO₂/largely crystalline HfO₂ with an oxide layer of Pm, at 3.6×10¹⁴ cations/cm²", "family": "thinner and thicker dipole layers between amorphous silica and largely crystalline hafnia", "design": {"dopant": "Pm", "codopant": null, "share": 50, "cations": 4}, "added_cations_1e14_per_cm2": {"Pm": 3.63}, "method": "Learned potentials made this structure. NEP89 quenched the two films, and PET-MAD relaxed them, and then, with every mass set to 25 u, melted the middle of the stack at 5000 K, held it at 3200 K for 4.5 ps, cooled it to 1400 K in 9 ps and then to 100 K, and relaxed it. r²SCAN in our DFT code at 500 eV (PAW, Γ point, dipole correction) then relaxed it for up to 12 steps, towards 0.12 eV/Å. Atoms tagged 0 stayed where the potentials put them, and those tagged 2 moved as one body. The undoped stacks' and crystalline oxides' values were calculated beforehand in our DFT code, with the same PAW files. A threshold shift is the vacuum step of a blank, which is the same stack with a layer of HfO₂, less this stack's. The learned potential is poor for open 4f shells, so it melted La in place of Pm, and only the DFT relaxation tells the two apart. There Pm is trivalent, with its 4f electrons held in the core, so their levels are left out of the gap. The blank's layer has as many cations as this one. What HSE06 adds to the blank is taken from a blank with eight. No cell was tested for whether bonds still join the silica to the hafnia.", "check_against_measurements": "At this dose the method failed its check. With La, Al and Y, mean shifts from the blank were 0.165 V off, where predicting no shift gives 0.166, though the three came out in the measured order. From the stack with no layer, which wasn't the check's zero, they were 0.05 V off. The measured values were interpolated or scaled from other doses, and the other elements and quantities are unchecked at this one. No measured shift was compared for Pm.", "limits": "There is no silicon channel, gate metal or fixed charge, and the layer was put at the interface by hand. The potentials have no explicit long-range electrostatics. PET-MAD's energies favour large dipoles more than r²SCAN's do, so it probably exaggerates differences between layers. The slab's free faces can set its gap. The melt's height is fixed by an assumed volume for each oxide, which the added thickness mostly repeats.", "note": "This is one small glass. Its step scatters from glass to glass by 0.6 to 1.2 V, depending on the layer, so only the mean of many is a prediction. A state's shares are as our DFT code divides it among the atoms, and another division would give other shares.", "caution": "Some of these results are doubtful; see the notes after them.", "zero_of_the_shifts": "The blank only adds HfO₂ to HfO₂, which should shift nothing, yet its vacuum step lies 0.21 ± 0.05 V from that of the stack with no layer, for an unknown cause. So the zero of these shifts is unsure by about that much, and those from the blank were mostly more negative than the measured ones.", "threshold_shift_of_all_cells_V": {"mean": -0.421, "standard_error": 0.082, "cells": 128, "mean_from_the_stack_with_no_layer": -0.207}, "r2SCAN": {"vacuum_step_hafnia_less_silica_eV": -1.359, "slab_gap_eV": 4.25, "highest_filled_state_shares": {"O": 0.94, "Si": 0.02, "Hf": 0.02, "Pm": 0.02}, "lowest_empty_state_shares": {"O": 0.4, "Si": 0.0, "Hf": 0.59, "Pm": 0.0}, "threshold_shift_V": 0.089, "largest_force_left_eV_per_angstrom": 0.105, "dopants": {"Pm": {"effective_coordination_number": 5.32, "oxygen_bond_angstrom": 2.347, "share_of_its_oxygens_on_Si": 0.55, "share_of_its_oxygens_on_Hf": 0.65}}, "Si_O_Si_bridges": 39, "oxygens_on_one_Si": 18, "O_O_bonds": 0}, "structure_from_the_learned_potentials": {"cell_angstrom": [10.5, 10.5, 28.0], "elements": "O O Si Si O O O O O Si O O O Si Si Si O O Si O Si O O Si O Si O Si O O O O O O O Si Si O Si O Si Si Si O O O Si Si O Si O O O O Si O O Si O O O O O O Si O O O O O Si O Hf O O O O Hf Hf Hf O O O O O Hf O Hf O Hf O O O O Hf Hf O O Hf O O O Hf Hf Hf O O O O Hf O O Hf O O Hf Hf O O O O O O O O Hf O Hf O O O O Hf O O O Hf Hf O Hf O O Hf O Pm O O O O Pm Pm O Pm O", "tags": "0101110001010011111010110011101101100000001000010100000110111011010100112212122211112121211122221212111212221122211211221221111211121221222112121111111111", "positions_angstrom": [[4.548, 9.423, 6.272], [9.836, 3.404, 9.377], [1.286, 8.733, 8.881], [0.599, 2.46, 9.803], [2.852, 1.118, 14.888], [3.94, 2.473, 10.916], [8.358, 1.677, 8.442], [8.595, 7.397, 7.736], [8.01, 4.345, 7.547], [4.965, 5.468, 9.94], [7.079, 8.586, 5.782], [0.358, 1.279, 10.944], [4.397, 6.359, 8.659], [4.321, 5.8, 7.162], [7.363, 7.644, 17.689], [3.075, 10.347, 13.884], [8.949, 8.822, 9.956], [0.154, 7.913, 14.429], [7.753, 5.866, 11.325], [0.946, 1.65, 8.424], [9.322, 7.44, 9.22], [2.76, 8.645, 8.194], [5.996, 1.396, 9.717], [2.989, 3.735, 11.341], [8.089, 6.135, 5.556], [7.242, 4.876, 6.203], [8.239, 6.68, 12.627], [4.752, 2.496, 9.531], [8.176, 1.478, 13.196], [6.336, 0.711, 5.3], [6.205, 6.13, 10.723], [1.647, 3.499, 10.457], [6.229, 2.314, 7.34], [6.774, 4.976, 14.64], [3.388, 3.504, 15.511], [0.662, 1.818, 6.813], [0.393, 9.435, 6.206], [3.767, 2.085, 8.274], [6.037, 2.273, 5.742], [2.039, 2.406, 6.238], [8.977, 3.139, 8.011], [6.831, 1.205, 8.34], [1.065, 10.41, 11.542], [0.237, 0.528, 5.907], [6.647, 10.227, 7.719], [4.456, 2.57, 5.601], [3.451, 2.866, 6.857], [10.151, 9.396, 14.137], [1.895, 8.942, 5.764], [2.885, 4.519, 14.322], [9.952, 2.892, 6.728], [6.951, 3.549, 5.23], [3.434, 4.455, 7.139], [9.718, 8.455, 5.613], [8.378, 7.651, 6.148], [5.38, 3.984, 9.346], [2.755, 3.711, 12.917], [3.227, 8.516, 6.62], [10.394, 9.778, 12.514], [7.742, 4.279, 11.784], [1.513, 5.292, 14.621], [3.613, 6.975, 6.292], [2.447, 5.303, 17.62], [3.701, 5.14, 10.927], [6.135, 9.835, 6.222], [8.762, 6.165, 10.069], [0.512, 7.299, 9.058], [3.386, 9.519, 17.434], [0.296, 9.447, 7.819], [5.799, 5.492, 6.596], [5.528, 5.924, 15.104], [1.458, 9.493, 10.292], [1.393, 0.164, 21.24], [5.228, 8.918, 20.761], [5.299, 5.615, 16.727], [0.025, 0.168, 22.713], [5.812, 7.456, 14.713], [9.23, 1.914, 22.34], [1.392, 7.164, 21.239], [9.23, 8.912, 22.343], [10.472, 6.002, 16.789], [4.688, 10.331, 13.951], [0.794, 9.015, 16.894], [7.876, 6.595, 16.593], [5.273, 7.167, 22.719], [7.31, 3.274, 13.43], [8.085, 0.164, 22.768], [6.438, 9.246, 14.214], [2.505, 1.914, 20.956], [0.499, 5.337, 18.525], [1.34, 3.488, 19.096], [6.03, 2.592, 16.74], [0.026, 7.167, 22.713], [8.085, 3.664, 22.767], [3.977, 8.913, 22.344], [6.642, 7.164, 21.245], [6.668, 0.508, 15.359], [10.478, 5.42, 20.756], [1.985, 0.11, 16.52], [7.753, 1.914, 20.957], [6.629, 9.325, 12.318], [8.612, 8.471, 18.296], [4.71, 5.577, 18.673], [1.393, 3.664, 21.239], [4.879, 8.98, 18.558], [8.084, 7.163, 22.77], [5.273, 0.166, 22.718], [7.754, 5.415, 20.956], [4.022, 3.625, 18.834], [5.384, 2.075, 18.594], [7.756, 8.913, 20.957], [5.274, 3.666, 22.719], [3.977, 5.414, 22.345], [4.078, 5.657, 14.362], [0.065, 0.232, 15.004], [3.978, 1.913, 22.346], [8.635, 1.096, 15.308], [5.986, 0.2, 19.093], [10.478, 8.918, 20.756], [5.227, 5.419, 20.762], [0.986, 7.219, 19.141], [0.025, 3.665, 22.711], [2.832, 3.665, 22.767], [6.219, 8.654, 17.128], [3.783, 1.526, 17.311], [10.294, 2.041, 18.574], [6.543, 3.689, 19.12], [6.642, 0.163, 21.246], [3.86, 7.272, 18.886], [9.477, 3.914, 18.482], [5.48, 2.674, 13.731], [2.833, 0.164, 22.768], [4.907, 1.684, 15.291], [10.478, 1.919, 20.754], [2.506, 8.914, 20.953], [0.82, 0.198, 19.039], [9.229, 5.414, 22.341], [6.641, 3.664, 21.245], [5.226, 1.919, 20.761], [2.658, 3.272, 17.404], [2.435, 9.2, 14.801], [2.832, 7.164, 22.766], [10.468, 8.868, 18.653], [2.505, 5.414, 20.955], [7.672, 4.223, 17.085], [1.12, 1.964, 17.023], [2.4, 0.09, 12.434], [8.596, 3.15, 15.08], [8.913, 1.371, 17.306], [8.148, 10.407, 11.308], [9.29, 6.107, 14.591], [8.528, 9.456, 14.429], [2.035, 7.146, 16.021], [6.527, 6.952, 18.985]]}, "structure_after_r2SCAN": {"cell_angstrom": [10.5, 10.5, 28.0], "elements": "O O Si Si O O O O O Si O O O Si Si Si O O Si O Si O O Si O Si O Si O O O O O O O Si Si O Si O Si Si Si O O O Si Si O Si O O O O Si O O Si O O O O O O Si O O O O O Si O Hf O O O O Hf Hf Hf O O O O O Hf O Hf O Hf O O O O Hf Hf O O Hf O O O Hf Hf Hf O O O O Hf O O Hf O O Hf Hf O O O O O O O O Hf O Hf O O O O Hf O O O Hf Hf O Hf O O Hf O Pm O O O O Pm Pm O Pm O", "tags": "0101110001010011111010110011101101100000001000010100000110111011010100112212122211112121211122221212111212221122211211221221111211121221222112121111111111", "positions_angstrom": [[4.548, 9.423, 6.272], [9.811, 3.46, 9.36], [1.286, 8.733, 8.881], [0.56, 2.504, 9.753], [2.525, 1.191, 14.705], [3.916, 2.522, 10.907], [8.358, 1.677, 8.442], [8.595, 7.397, 7.736], [8.01, 4.345, 7.547], [4.955, 5.49, 9.933], [7.079, 8.586, 5.782], [0.24, 1.363, 10.892], [4.397, 6.359, 8.659], [4.321, 5.8, 7.162], [7.008, 7.768, 17.336], [2.786, 10.395, 13.734], [8.933, 8.881, 9.941], [-0.236, 7.948, 14.356], [7.7, 6.048, 11.312], [0.946, 1.65, 8.424], [9.321, 7.5, 9.216], [2.76, 8.645, 8.194], [5.987, 1.412, 9.712], [2.93, 3.779, 11.244], [8.089, 6.135, 5.556], [7.242, 4.876, 6.203], [8.091, 6.96, 12.577], [4.748, 2.509, 9.531], [7.996, 1.653, 12.98], [6.336, 0.711, 5.3], [6.165, 6.22, 10.693], [1.669, 3.54, 10.267], [6.229, 2.314, 7.34], [6.291, 5.021, 14.431], [3.001, 3.614, 15.301], [0.662, 1.818, 6.813], [0.393, 9.435, 6.206], [3.767, 2.085, 8.274], [6.037, 2.273, 5.742], [2.039, 2.406, 6.238], [8.977, 3.139, 8.011], [6.831, 1.205, 8.34], [0.944, 10.496, 11.44], [0.237, 0.528, 5.907], [6.647, 10.227, 7.719], [4.456, 2.57, 5.601], [3.451, 2.866, 6.857], [9.94, 9.47, 14.025], [1.895, 8.942, 5.764], [2.457, 4.624, 14.14], [9.952, 2.892, 6.728], [6.951, 3.549, 5.23], [3.434, 4.455, 7.139], [9.718, 8.455, 5.613], [8.378, 7.651, 6.148], [5.391, 3.999, 9.368], [2.44, 3.795, 12.758], [3.227, 8.516, 6.62], [10.302, 9.849, 12.433], [7.758, 4.494, 11.848], [1.036, 5.326, 14.412], [3.613, 6.975, 6.292], [2.059, 5.551, 17.366], [3.697, 5.173, 10.923], [6.135, 9.835, 6.222], [8.744, 6.243, 10.077], [0.512, 7.299, 9.058], [3.24, 9.74, 16.931], [0.296, 9.447, 7.819], [5.799, 5.492, 6.596], [5.089, 6.031, 14.863], [1.394, 9.532, 10.259], [0.882, 0.406, 20.935], [4.717, 9.16, 20.455], [4.899, 5.76, 16.494], [-0.487, 0.41, 22.407], [5.429, 7.516, 14.41], [8.719, 2.156, 22.035], [0.881, 7.406, 20.933], [8.719, 9.155, 22.037], [10.151, 6.299, 16.495], [4.377, 10.342, 13.945], [0.621, 9.12, 16.742], [7.518, 6.616, 16.342], [4.762, 7.409, 22.414], [7.009, 3.367, 13.262], [7.574, 0.406, 22.463], [6.152, 9.314, 14.119], [1.994, 2.156, 20.651], [0.037, 5.58, 18.219], [0.846, 3.741, 18.809], [5.549, 2.704, 16.504], [-0.486, 7.409, 22.408], [7.573, 3.907, 22.462], [3.466, 9.155, 22.038], [6.13, 7.406, 20.94], [6.417, 0.694, 15.1], [9.966, 5.662, 20.45], [1.633, 0.327, 16.369], [7.242, 2.157, 20.651], [6.272, 9.453, 12.232], [8.256, 8.592, 17.934], [4.148, 5.8, 18.382], [0.881, 3.906, 20.934], [4.602, 9.146, 18.168], [7.573, 7.406, 22.464], [4.762, 0.408, 22.412], [7.242, 5.657, 20.65], [3.518, 3.845, 18.599], [4.86, 2.281, 18.347], [7.244, 9.156, 20.651], [4.762, 3.908, 22.414], [3.466, 5.656, 22.04], [3.57, 5.84, 14.217], [-0.218, 0.302, 14.932], [3.466, 2.155, 22.04], [8.355, 1.239, 15.071], [5.545, 0.408, 18.784], [9.967, 9.161, 20.451], [4.716, 5.661, 20.456], [0.509, 7.434, 18.883], [-0.487, 3.908, 22.406], [2.321, 3.907, 22.462], [5.965, 8.83, 16.667], [3.21, 1.705, 17.217], [9.823, 2.281, 18.263], [6.041, 3.92, 18.82], [6.131, 0.405, 20.94], [3.411, 7.562, 18.534], [9.017, 4.155, 18.026], [5.159, 2.706, 13.473], [2.322, 0.406, 22.462], [4.573, 1.772, 15.027], [9.966, 2.161, 20.449], [1.995, 9.157, 20.647], [0.427, 0.443, 18.723], [8.718, 5.656, 22.036], [6.13, 3.907, 20.94], [4.715, 2.162, 20.456], [2.181, 3.482, 17.156], [1.974, 9.247, 14.457], [2.32, 7.406, 22.461], [10.064, 9.097, 18.363], [1.994, 5.657, 20.649], [7.088, 4.358, 16.807], [0.651, 2.201, 16.723], [2.296, 0.272, 12.254], [8.218, 3.325, 14.941], [8.495, 1.445, 17.09], [8.049, 10.265, 11.462], [9.072, 6.057, 14.433], [8.288, 9.653, 14.085], [1.64, 7.301, 15.714], [6.057, 7.265, 18.64]]}, "notes_on_the_results": {"known_limit": "Where our DFT code holds a lanthanide's 4f shell in the core, it uses pslibrary's PAW files with an added f projector. That projector was set by agreement with VASP, so a repeat in VASP isn't wholly independent. "}, "run_times": ["melt and quench of 2 cells with the learned potential PET-MAD, 64 runs (154 atoms): 2,827 to 5,290 s each on 4 vCPUs (AMD EPYC).", "r²SCAN relaxation in our DFT code, 128 runs (154 atoms): 116 to 854 s each on 16 vCPUs (AMD EPYC, Intel Xeon).", "HSE06 single point in our DFT code, 4 runs (154 atoms): 492 to 603 s each on 16 vCPUs (AMD EPYC)."]}